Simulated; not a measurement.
{"material": "amorphous SiO₂/largely crystalline HfO₂ with an oxide layer of Zr, at 10.9×10¹⁴ cations/cm²", "family": "thinner and thicker dipole layers between amorphous silica and largely crystalline hafnia", "design": {"dopant": "Zr", "codopant": null, "share": 50, "cations": 12}, "added_cations_1e14_per_cm2": {"Zr": 10.88}, "method": "Learned potentials made this structure. NEP89 quenched the two films, and PET-MAD relaxed them, and then, with every mass set to 25 u, melted the middle of the stack at 5000 K, held it at 3200 K for 4.5 ps, cooled it to 1400 K in 9 ps and then to 100 K, and relaxed it. r²SCAN at 500 eV (PAW, Γ point, dipole correction) then relaxed it for up to 12 steps, towards 0.12 eV/Å. Atoms tagged 0 stayed where the potentials put them, and those tagged 2 moved as one body. The undoped stacks' and crystalline oxides' values were calculated beforehand in the DFT code, with the same PAW files. A threshold shift is the vacuum step of a blank, which is the same stack with a layer of HfO₂, less this stack's. The blank's layer has as many cations as this one. What HSE06 adds to the blank is taken from a blank with eight. No cell was tested for whether bonds still join the silica to the hafnia.", "check_against_measurements": "At this dose the method failed its check. With La, Al and Y, mean shifts from the blank were 0.37 V off, where predicting no shift gives 0.29, though the three came out in the measured order. From the stack with no layer, which wasn't the check's zero, they were 0.20 V off. The measured values were interpolated or scaled from other doses, and the other elements and quantities are unchecked at this one. No measured shift was compared for Zr.", "limits": "There is no silicon channel, gate metal or fixed charge, and the layer was put at the interface by hand. The potentials have no explicit long-range electrostatics. PET-MAD's energies favour large dipoles more than r²SCAN's do, so it probably exaggerates differences between layers. The slab's free faces can set its gap. The melt's height is fixed by an assumed volume for each oxide, which the added thickness mostly repeats.", "note": "This is one small glass. Its step scatters from glass to glass by 0.6 to 1.2 V, depending on the layer, so only the mean of many is a prediction. A state's shares are as the DFT code divides it among the atoms, and another division would give other shares.", "zero_of_the_shifts": "The blank only adds HfO₂ to HfO₂, which should shift nothing, yet its vacuum step lies 0.41 ± 0.05 V from that of the stack with no layer, for an unknown cause. So the zero of these shifts is unsure by about that much, and those from the blank were mostly more negative than the measured ones. This layer's mean shift is negative from the blank and positive from the stack with no layer, so the calculation doesn't show which way it moves a threshold.", "threshold_shift_of_all_cells_V": {"mean": -0.118, "standard_error": 0.066, "cells": 128, "mean_from_the_stack_with_no_layer": 0.292}, "r2SCAN": {"vacuum_step_hafnia_less_silica_eV": -0.621, "slab_gap_eV": 3.613, "highest_filled_state_shares": {"Si": 0.0, "O": 0.95, "Hf": 0.05, "Zr": 0.0}, "lowest_empty_state_shares": {"Si": 0.01, "O": 0.37, "Hf": 0.06, "Zr": 0.57}, "threshold_shift_V": -0.963, "largest_force_left_eV_per_angstrom": 0.116, "dopants": {"Zr": {"effective_coordination_number": 5.07, "oxygen_bond_angstrom": 2.073, "share_of_its_oxygens_on_Si": 0.26, "share_of_its_oxygens_on_Hf": 0.49}}, "Si_O_Si_bridges": 43, "oxygens_on_one_Si": 10, "O_O_bonds": 0}, "structure_from_the_learned_potentials": {"cell_angstrom": [10.5, 10.5, 30.0], "elements": "Si Si O O O O O Si O O Si O O O Si O O O Si O O Si Si O O O O Si O O O O Si O Si O Si O Si O O O O O Si O Si Si Si O O Si Si O O O O O O Si O O O O O Si O Si Si O Si O O O O Hf O Hf Hf Hf O O O O O O Hf Hf Hf O O O Hf Hf Hf O O O O O Hf O O O O Hf Hf O O Hf O Hf O O O Hf Hf O O O Hf Hf O O Hf O Hf Hf O Hf O Hf O O O O O O O O O O O O O Zr O O O O O O O O O Zr Zr O O O O O Zr Zr Zr O O Zr Zr Zr O O Zr Zr O O O O Zr O", "tags": "000111010100000011001001000110110001111011011111100000000101101100010110222122122112112112122112112122221111222212121212121111222122111111112222111111111111111111111111111111111111", "positions_angstrom": [[7.484, 8.54, 5.981], [7.099, 0.85, 5.97], [1.597, 6.34, 5.639], [6.08, 0.224, 12.177], [5.357, 4.485, 11.91], [8.413, 0.59, 11.14], [4.735, 9.194, 8.648], [2.49, 7.322, 10.963], [6.748, 2.186, 5.104], [0.459, 0.796, 10.828], [2.865, 2.581, 6.106], [6.34, 3.605, 7.214], [8.898, 7.745, 6.028], [1.711, 3.65, 5.67], [1.023, 4.974, 6.281], [5.766, 0.5, 6.87], [3.761, 6.339, 11.259], [7.024, 7.644, 12.623], [5.43, 6.338, 5.745], [4.28, 2.982, 5.466], [6.658, 2.488, 10.863], [6.027, 9.98, 8.12], [9.657, 0.68, 7.8], [9.646, 3.0, 11.074], [5.428, 6.012, 7.36], [2.886, 7.628, 7.596], [1.308, 4.886, 7.883], [3.865, 4.704, 11.312], [1.544, 6.389, 10.07], [9.919, 5.189, 6.089], [6.522, 0.27, 9.445], [10.337, 4.998, 12.655], [6.574, 5.019, 7.997], [10.076, 2.051, 8.594], [5.82, 3.424, 5.673], [1.475, 3.078, 9.939], [6.853, 0.888, 10.903], [2.825, 3.847, 12.228], [10.341, 3.977, 13.983], [6.456, 7.503, 5.315], [3.352, 1.589, 10.384], [9.849, 5.244, 9.911], [7.07, 8.876, 7.529], [1.89, 7.645, 12.422], [6.623, 4.09, 11.009], [6.53, 4.792, 9.563], [9.46, 4.582, 11.32], [5.231, 0.378, 13.561], [9.661, 10.194, 10.637], [3.097, 2.569, 7.706], [2.08, 8.963, 5.51], [1.762, 10.338, 6.34], [2.645, 7.499, 5.991], [8.332, 1.097, 6.99], [2.472, 10.2, 7.784], [7.482, 9.965, 5.17], [10.321, 6.966, 8.039], [2.709, 8.657, 10.063], [4.007, 6.961, 5.302], [0.542, 5.853, 8.979], [4.836, 1.636, 18.833], [2.395, 1.121, 5.585], [9.554, 10.059, 8.998], [3.805, 4.123, 9.772], [0.201, 0.15, 6.67], [9.241, 6.435, 6.918], [7.943, 5.784, 7.61], [0.124, 2.234, 10.073], [3.154, 8.936, 8.518], [9.71, 8.898, 11.55], [2.998, 2.783, 9.327], [5.884, 4.93, 5.017], [5.718, 4.282, 22.966], [5.72, 7.783, 22.96], [8.246, 0.789, 23.161], [0.717, 8.136, 17.288], [8.243, 7.787, 23.157], [4.461, 0.783, 24.544], [5.772, 0.896, 20.7], [9.711, 4.285, 24.556], [2.991, 7.78, 23.151], [7.05, 2.575, 21.199], [1.691, 2.584, 21.29], [0.471, 0.796, 22.962], [1.79, 5.733, 21.276], [4.011, 7.389, 19.896], [4.463, 4.281, 24.549], [2.735, 9.776, 14.998], [2.797, 9.163, 19.759], [5.751, 2.535, 24.923], [6.142, 9.979, 17.235], [0.467, 4.283, 22.973], [9.712, 7.786, 24.544], [8.177, 2.706, 19.075], [0.256, 4.3, 20.946], [3.312, 2.529, 24.978], [7.266, 8.196, 15.087], [7.092, 7.913, 19.173], [0.503, 9.538, 24.907], [0.688, 10.058, 16.021], [1.88, 9.534, 23.439], [0.469, 7.782, 22.962], [2.995, 0.786, 23.153], [3.313, 9.531, 24.965], [7.472, 5.94, 17.029], [0.464, 0.753, 20.795], [5.8, 4.202, 20.833], [2.31, 9.415, 17.786], [8.562, 6.041, 24.977], [9.715, 0.787, 24.547], [5.722, 0.793, 22.964], [1.876, 2.533, 23.452], [1.598, 0.24, 13.645], [5.751, 9.534, 24.911], [9.765, 2.546, 20.372], [7.128, 6.035, 23.449], [3.134, 2.678, 19.716], [8.243, 4.286, 23.169], [6.969, 9.56, 21.251], [3.313, 6.036, 24.975], [5.792, 7.927, 20.8], [7.13, 9.538, 23.448], [4.113, 4.543, 19.717], [2.227, 0.791, 19.518], [8.522, 9.621, 19.525], [7.354, 2.379, 17.113], [4.46, 7.78, 24.539], [1.875, 6.03, 23.451], [8.564, 9.536, 24.975], [2.611, 5.944, 19.463], [0.502, 6.038, 24.923], [7.127, 2.537, 23.454], [1.723, 9.627, 21.313], [9.577, 9.851, 21.067], [9.253, 8.268, 17.973], [4.508, 2.458, 21.183], [9.427, 5.604, 20.316], [10.274, 0.308, 18.764], [4.583, 9.742, 20.49], [8.906, 3.773, 14.696], [8.564, 2.536, 24.983], [5.751, 6.034, 24.916], [0.503, 2.533, 24.926], [2.992, 4.282, 23.166], [7.431, 0.797, 19.355], [8.722, 8.517, 13.366], [3.924, 1.276, 13.189], [0.508, 2.574, 13.454], [6.465, 6.068, 21.305], [7.918, 4.746, 11.726], [9.386, 4.021, 17.87], [1.968, 7.905, 15.534], [1.45, 7.588, 19.115], [4.567, 9.367, 14.011], [0.912, 4.73, 14.986], [1.448, 6.626, 14.066], [8.901, 6.046, 18.481], [5.943, 1.032, 14.83], [2.363, 2.698, 17.718], [0.118, 6.158, 17.296], [0.315, 2.177, 16.31], [3.565, 6.092, 14.302], [0.893, 4.105, 17.147], [5.511, 1.368, 16.838], [5.763, 7.279, 14.019], [10.102, 7.42, 14.219], [7.096, 4.328, 19.265], [4.275, 5.406, 16.012], [6.686, 8.118, 17.018], [7.314, 4.196, 16.007], [8.94, 10.381, 14.066], [5.28, 3.643, 16.32], [1.495, 0.857, 17.532], [10.436, 0.931, 14.67], [5.019, 7.27, 16.382], [2.712, 5.413, 17.303], [1.351, 4.28, 19.234], [6.211, 5.462, 14.738], [2.386, 1.862, 12.192], [3.374, 0.673, 16.184]]}, "structure_after_r2SCAN": {"cell_angstrom": [10.5, 10.5, 30.0], "elements": "Si Si O O O O O Si O O Si O O O Si O O O Si O O Si Si O O O O Si O O O O Si O Si O Si O Si O O O O O Si O Si Si Si O O Si Si O O O O O O Si O O O O O Si O Si Si O Si O O O O Hf O Hf Hf Hf O O O O O O Hf Hf Hf O O O Hf Hf Hf O O O O O Hf O O O O Hf Hf O O Hf O Hf O O O Hf Hf O O O Hf Hf O O Hf O Hf Hf O Hf O Hf O O O O O O O O O O O O O Zr O O O O O O O O O Zr Zr O O O O O Zr Zr Zr O O Zr Zr Zr O O Zr Zr O O O O Zr O", "tags": "000111010100000011001001000110110001111011011111100000000101101100010110222122122112112112122112112122221111222212121212121111222122111111112222111111111111111111111111111111111111", "positions_angstrom": [[7.484, 8.54, 5.981], [7.099, 0.85, 5.97], [1.597, 6.34, 5.639], [6.262, 0.171, 12.039], [5.45, 4.512, 11.859], [8.566, 0.568, 11.044], [4.735, 9.194, 8.648], [2.543, 7.323, 10.897], [6.748, 2.186, 5.104], [0.588, 0.774, 10.732], [2.865, 2.581, 6.106], [6.34, 3.605, 7.214], [8.898, 7.745, 6.028], [1.711, 3.65, 5.67], [1.023, 4.974, 6.281], [5.766, 0.5, 6.87], [3.85, 6.371, 11.096], [7.325, 7.713, 12.457], [5.43, 6.338, 5.745], [4.28, 2.982, 5.466], [6.8, 2.491, 10.837], [6.027, 9.98, 8.12], [9.657, 0.68, 7.8], [9.736, 2.971, 11.075], [5.428, 6.012, 7.36], [2.886, 7.628, 7.596], [1.308, 4.886, 7.883], [3.977, 4.749, 11.227], [1.531, 6.394, 10.077], [9.919, 5.189, 6.089], [6.603, 0.299, 9.377], [10.517, 5.037, 12.497], [6.574, 5.019, 7.997], [10.076, 2.051, 8.594], [5.82, 3.424, 5.673], [1.547, 3.084, 9.915], [7.016, 0.895, 10.812], [2.949, 3.91, 12.154], [10.654, 4.046, 13.813], [6.456, 7.503, 5.315], [3.48, 1.613, 10.323], [9.855, 5.184, 9.83], [7.07, 8.876, 7.529], [2.06, 7.711, 12.366], [6.729, 4.088, 10.994], [6.59, 4.788, 9.556], [9.545, 4.559, 11.27], [5.517, 0.464, 13.442], [9.816, 10.168, 10.56], [3.097, 2.569, 7.706], [2.08, 8.963, 5.51], [1.762, 10.338, 6.34], [2.645, 7.499, 5.991], [8.332, 1.097, 6.99], [2.472, 10.2, 7.784], [7.482, 9.965, 5.17], [10.321, 6.966, 8.039], [2.692, 8.68, 10.037], [4.007, 6.961, 5.302], [0.549, 5.854, 8.967], [5.344, 1.844, 18.584], [2.395, 1.121, 5.585], [9.62, 10.011, 8.938], [3.888, 4.151, 9.694], [0.201, 0.15, 6.67], [9.241, 6.435, 6.918], [7.943, 5.784, 7.61], [0.204, 2.226, 10.05], [3.154, 8.936, 8.518], [9.945, 8.874, 11.451], [3.065, 2.808, 9.305], [5.884, 4.93, 5.017], [6.345, 4.555, 22.655], [6.347, 8.056, 22.648], [8.872, 1.062, 22.849], [1.18, 8.348, 17.124], [8.869, 8.06, 22.846], [5.088, 1.055, 24.232], [6.324, 1.141, 20.418], [10.338, 4.558, 24.244], [3.618, 8.052, 22.839], [7.627, 2.852, 20.854], [2.272, 2.837, 20.991], [1.098, 1.068, 22.651], [2.38, 5.985, 20.976], [4.592, 7.658, 19.535], [5.09, 4.554, 24.238], [3.099, 9.938, 14.932], [3.381, 9.434, 19.43], [6.378, 2.808, 24.612], [6.488, 10.132, 17.04], [1.094, 4.556, 22.661], [10.338, 8.059, 24.233], [8.702, 2.93, 18.844], [0.819, 4.55, 20.663], [3.939, 2.801, 24.667], [7.55, 8.368, 14.893], [7.603, 8.087, 18.908], [1.13, 9.81, 24.595], [1.066, 10.223, 15.884], [2.506, 9.806, 23.128], [1.096, 8.054, 22.65], [3.622, 1.059, 22.842], [3.939, 9.804, 24.653], [7.943, 6.184, 16.766], [1.029, 0.985, 20.518], [6.35, 4.481, 20.52], [2.874, 9.642, 17.43], [9.188, 6.314, 24.666], [10.342, 1.06, 24.236], [6.349, 1.066, 22.653], [2.502, 2.806, 23.141], [1.907, 0.337, 13.542], [6.378, 9.807, 24.6], [10.342, 2.785, 20.073], [7.754, 6.308, 23.137], [3.685, 2.938, 19.43], [8.87, 4.559, 22.858], [7.542, 9.796, 20.945], [3.94, 6.308, 24.664], [6.325, 8.176, 20.528], [7.757, 9.81, 23.136], [4.673, 4.802, 19.381], [2.773, 1.042, 19.211], [9.072, 9.844, 19.309], [7.813, 2.564, 16.902], [5.087, 8.053, 24.227], [2.502, 6.303, 23.14], [9.191, 9.809, 24.664], [3.166, 6.205, 19.17], [1.128, 6.31, 24.612], [7.754, 2.81, 23.143], [2.334, 9.89, 21.001], [10.143, 10.096, 20.838], [9.762, 8.469, 17.811], [5.081, 2.736, 20.888], [9.96, 5.828, 20.064], [10.811, 0.487, 18.529], [5.138, 9.996, 20.25], [9.238, 3.836, 14.543], [9.19, 2.808, 24.671], [6.378, 6.307, 24.604], [1.13, 2.805, 24.614], [3.618, 4.555, 22.855], [7.979, 1.011, 19.078], [9.021, 8.538, 13.294], [4.227, 1.389, 13.096], [0.791, 2.628, 13.303], [7.03, 6.326, 20.995], [8.018, 4.74, 11.715], [9.846, 4.246, 17.617], [2.357, 8.062, 15.385], [2.014, 7.87, 18.892], [4.868, 9.471, 13.923], [1.249, 4.807, 14.775], [1.767, 6.737, 14.035], [9.331, 6.289, 18.264], [6.346, 1.148, 14.614], [2.854, 2.955, 17.439], [0.582, 6.382, 17.093], [0.736, 2.358, 16.118], [3.926, 6.238, 14.098], [1.325, 4.312, 16.935], [5.978, 1.559, 16.606], [6.043, 7.413, 13.835], [10.396, 7.459, 14.192], [7.619, 4.594, 18.934], [4.675, 5.498, 15.777], [7.011, 8.264, 16.828], [7.729, 4.389, 15.849], [9.289, 10.421, 13.924], [5.712, 3.763, 16.113], [1.997, 1.111, 17.285], [10.724, 1.023, 14.558], [5.359, 7.378, 16.22], [3.124, 5.653, 17.033], [1.901, 4.533, 18.972], [6.575, 5.623, 14.571], [2.614, 1.898, 12.157], [3.783, 0.953, 15.948]]}, "run_times": ["melt and quench of 2 cells with the learned potential PET-MAD, 64 runs (180 atoms): 3,702 to 5,894 s each on 4 vCPUs (AMD EPYC, Intel Xeon).", "r²SCAN relaxation, 128 runs (180 atoms): 91 to 1,520 s each on 16 vCPUs (AMD EPYC, Intel Xeon).", "HSE06 single point, 4 runs (180 atoms): 464 to 622 s each on 16 vCPUs (AMD EPYC)."]}